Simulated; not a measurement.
{"material": "amorphous Zr₅₄Hf₄₆ oxide", "nominal_atomic_percent": {"Hf": 15.33, "O": 66.67, "Zr": 18.0}, "how_its_cells_were_made": "The learned potential PET-MAD-S 1.6 cooled 6 melts of about 100 atoms (starting temperature 4100 to 4500 K) at 91 to 300 K/ps, with its pressure corrected to DFT's, to 45% of their starting temperature, and then to 300 K in a few ps. VASP, in r²SCAN+rVV10 without spin, then relaxed each glass's atoms and volume at 0 K. Springs kept the hot anions from pairing. So fast a quench leaves more disorder than a real glass has, and the composition may really crystallise or unmix.", "cell": "Number 2 of 6. One cell's values scatter about the glass's.", "atoms_in_the_cell": {"Hf": 15, "O": 66, "Zr": 18}, "structure": {"method": "A learned potential's quench, last relaxed in r²SCAN+rVV10 by our DFT code.", "cubic_cell_side_angstrom": 10.72, "positions_angstrom": {"Hf": [[6.02, 1.34, 5.75], [10.45, 7.84, 5.14], [5.86, 6.2, 2.34], [4.34, 3.22, 0.33], [1.89, 5.31, 10.06], [5.26, 8.73, 7.78], [3.35, 3.23, 6.91], [2.88, 1.73, 3.32], [0.87, 1.34, 6.29], [5.66, 0.59, 2.1], [7.97, 8.75, 2.18], [8.77, 3.04, 6.77], [0.57, 10.28, 2.61], [0.57, 2.86, 1.16], [4.88, 5.38, 8.82]], "O": [[7.56, 1.6, 2.34], [3.55, 8.21, 4.17], [9.2, 9.61, 9.95], [5.34, 7.34, 9.23], [10.3, 1.48, 0.2], [7.81, 0.83, 9.14], [6.93, 7.58, 3.52], [2.26, 3.47, 0.27], [6.86, 10.16, 3.49], [1.67, 1.09, 1.65], [0.94, 9.86, 9.25], [3.88, 5.33, 10.59], [1.98, 10.3, 6.42], [5.86, 4.38, 1.37], [1.67, 3.34, 2.94], [7.47, 8.76, 7.67], [6.16, 7.15, 6.41], [6.77, 7.51, 0.99], [4.79, 5.88, 4.1], [3.57, 8.17, 6.76], [9.04, 9.08, 4.14], [6.0, 1.66, 0.28], [10.51, 3.17, 5.63], [10.38, 9.01, 6.99], [2.79, 4.76, 8.39], [7.88, 10.63, 5.89], [8.38, 5.47, 1.26], [6.95, 2.21, 7.34], [4.22, 10.12, 1.16], [4.57, 5.23, 6.79], [10.64, 0.72, 4.24], [9.31, 10.48, 2.04], [2.32, 4.63, 5.73], [6.97, 5.31, 8.92], [10.69, 4.64, 0.11], [8.21, 3.06, 0.24], [1.81, 2.28, 7.69], [10.3, 6.01, 4.0], [5.06, 3.39, 9.1], [9.79, 1.2, 7.22], [0.82, 8.5, 3.51], [8.7, 7.24, 5.87], [4.54, 1.36, 7.19], [7.1, 4.92, 3.58], [5.11, 3.16, 5.39], [7.78, 2.3, 4.86], [1.24, 7.15, 9.17], [9.64, 7.8, 1.44], [2.48, 2.13, 5.24], [5.49, 9.86, 6.02], [1.29, 6.52, 1.08], [4.36, 2.24, 2.12], [1.44, 9.17, 1.04], [7.83, 4.85, 6.44], [9.24, 6.79, 9.27], [9.47, 3.92, 8.37], [3.66, 1.4, 10.01], [3.39, 9.15, 9.19], [1.36, 7.21, 6.13], [2.15, 6.06, 3.62], [4.29, 7.4, 1.57], [2.37, 10.52, 3.63], [4.68, 0.73, 4.1], [5.69, 10.05, 9.22], [9.92, 3.75, 2.54], [6.89, 10.01, 0.93]], "Zr": [[8.95, 10.21, 7.97], [10.62, 8.27, 10.33], [2.57, 10.55, 10.42], [2.46, 7.64, 2.43], [7.96, 6.68, 7.65], [7.23, 8.67, 5.27], [10.21, 5.88, 1.94], [6.12, 4.9, 5.36], [1.72, 8.62, 7.75], [3.55, 9.89, 5.17], [3.26, 6.45, 5.41], [0.84, 4.39, 4.42], [7.77, 3.65, 2.19], [8.68, 4.74, 9.95], [8.61, 0.6, 4.03], [8.4, 0.91, 0.31], [5.35, 8.69, 0.15], [5.78, 1.39, 8.95]]}}, "density": {"method": "The volume that VASP's r²SCAN+rVV10 gave after the learned potential's quench.", "known_error": "It was 4% from the measured density (root mean square) in 45 oxide glasses and dense films.", "g_per_cm3": 7.25}, "thermal_conductivity": {"method": "Calculated by the harmonic theory of Allen and Feldman, in r²SCAN+rVV10 without spin, by our plane-wave PAW DFT code. That relaxed the cell's atoms again at its volume, to 0.003 eV/Å, and found its force constants by perturbation theory, at 500 eV and Γ. They were interpolated to 4×4×4 wavevectors, with the long-ranged forces of the Born charges. A mode's diffusivity sums its couplings to the others by the heat flux, and we gave that sum's delta function a Gaussian's standard deviation of 1.1 meV, which is four spacings of the lower half of the modes. The modes have Bose–Einstein statistics, and the structure is frozen at every temperature. Anharmonicity, the long free paths of sound waves, any electrons' heat and a film's interfaces are left out.", "known_error": "It usually reads low, and it failed its check on films. For about 55 bulk oxide glasses at room temperature, it gave a median 0.8 of the measured value, and 0.65 to 1.1 for eight in ten. About a quarter of those were measured as diffusivities, which we multiplied by our own heat capacities. For 19 oxide and nitride films the median was 0.8 too, but that range was 0.5 to 1.6, and it predicted the changes between one laboratory's films no better than assuming none. In–Zn and In–Ga–Zn oxides read 0.45 to 0.75, and no oxide of Hf or Zr could be checked. Other temperatures are nearly unchecked, and the cold values can be much lower still, as Si₃N₄'s was at 100 K.", "at_300_k_w_per_m_k": 0.906, "along_x_y_and_z_at_300_k_w_per_m_k": [0.907, 0.916, 0.896], "by_temperature_w_per_m_k": {"100 K": 0.429, "150 K": 0.61, "200 K": 0.744, "250 K": 0.839, "300 K": 0.906, "400 K": 0.989, "500 K": 1.03, "600 K": 1.06}}, "dielectric_response": {"method": "Perturbation theory in r²SCAN+rVV10 by our DFT code, on a shifted 2×2×2 mesh, with the ions' part from the harmonic modes at Γ. One soft mode can dominate that part in a cell.", "known_error": "These weren't themselves checked against measurements. In 356 oxide cells both constants were a median 2% above those of a method in VASP, whose static constant erred by about 25% against measured oxides. That one was 1.6 to 1.8 times too high for five of nine films with much La or Zr, and only 0.4 to 0.6 of the four highest measured constants, those of Nb₂O₅, SrTa₂O₆, LaLuO₃ and a bismuth borate.", "electronic_dielectric_constant": 4.55, "static_dielectric_constant": 22.6, "mean_born_charges_e": {"Hf": 5.09, "O": -2.56, "Zr": 5.13}}, "notes_on_the_results": {"remarks": ["2 of the 6 melts showed Bragg peaks at first, and ended amorphous only when cooled again, faster."]}, "run_times": ["r²SCAN+rVV10 relaxation, perturbation theory with a field and Allen–Feldman sums in our DFT code (99 atoms): 804 s on 16 vCPUs (AMD EPYC)."]}